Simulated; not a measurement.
{"formula": "Zr3RuAl3Si2", "space_group": "P-62m", "property": "orbital make-up of the electronic states", "method": {"name": "r²SCAN, with Löwdin's projections of the states", "program": "our DFT code", "known_error": "In our tests on 61 crystals, our DFT code and VASP agreed within 0.05 eV on a centre and 1 point on a share nine times in ten, but another choice of orbitals often changes a share by 10 to 60% of itself, and typically moves a centre by 0.1 eV, or by 0.3 for an early metal's d and 0.7 for a metal's p."}, "notes": ["Our DFT code projects the states on free atoms' orbitals, made orthogonal by Löwdin's method, and our own script averages over energy, so counts and shares are approximate.", "A shell's centre is the mean energy of the middle 80% of its filled states, over all its element's atoms, and its marks are the means around their 10% and 90% points. Its count includes its share of the bonds, so a formally empty shell has one too.", "Energies are from the Fermi level, and states are counted down to −12 eV, or −17 for Zr 4d, Al 3p and Si 3p. A shell may have gaps between its marks, so its centre is a mean and needn't be a level. Weight in a distant band can pull a mark far out, and the centre too.", "Densities of states are of both spins, and are converged to about 5%, except beside narrow peaks and in dips. Those at the Fermi level are averaged over about 0.1 eV, so beside a steep edge they take in its tail.", "The rest of the states lies in shells that aren't named, such as most elements' outer s, or in no orbital, as between the atoms. Most metals' empty p shells aren't projected on, so their neighbours' counts and shares take in part of that weight."], "caution": "The crystal's structure or ground state is in some doubt; see the notes after the results.", "structure": {"cell": {"a": 6.603, "c": 4.032}, "sites": [["Zr", "3f", 0.4216, 0, 0], ["Ru", "1a", 0, 0, 0], ["Al", "3g", 0.7618, 0, 0.5], ["Si", "2d", "1/3", "2/3", 0.5]], "relaxed_in": "r²SCAN", "starting_structure": "a calculated one from the Alexandria database"}, "values": {"filled_shells": {"Zr 4d": {"electrons_per_atom": 3.1, "centre_eV": -2.58, "lower_mark_eV": -6.3, "upper_mark_eV": -0.4}, "Ru 4d": {"electrons_per_atom": 7.6, "centre_eV": -2.66, "lower_mark_eV": -4.5, "upper_mark_eV": -1.1}, "Al 3p": {"electrons_per_atom": 2.2, "centre_eV": -3.97, "lower_mark_eV": -8.5, "upper_mark_eV": -1.1}, "Si 3p": {"electrons_per_atom": 3.0, "centre_eV": -3.75, "lower_mark_eV": -6.6, "upper_mark_eV": -1.9}}, "states_at_the_fermi_level_per_eV_per_atom": 0.52, "mean_states_per_eV_per_atom_in_ranges_from_the_fermi_level": {"−1.5 to 0 eV": 0.44, "−0.3 to 0 eV": 0.47, "0 to 0.3 eV": 0.53, "0 to 1.5 eV": 0.55}, "shares_at_the_fermi_level_percent": {"Zr 4d": 66, "Ru 4d": 12, "Al 3p": 11, "Si 3p": 4, "the rest": 7}, "states_at_the_fermi_level_per_eV_per_atom_of_its_element": {"Zr 4d": 1.04, "Ru 4d": 0.54, "Al 3p": 0.17, "Si 3p": 0.1}}, "ground_state": {"method": "r²SCAN", "program": "our DFT code", "energy_above_hull_meV_per_atom": 66, "magnetic_order": "ferromagnetic", "kind_of_order_is_decided_in_this_method": false}, "notes_on_the_results": {"notes": ["Within 1.5 eV of the Fermi level the density of states, per eV and atom and averaged over about 0.1 eV, is highest (0.73) at +0.50 eV. It stays above half of that from −0.42 to +1.43 eV. Within 1.5 eV of the Fermi level it is lowest (0.28) at −0.65 eV.", "The remaining notes are on the crystal's structure and ground state.", "The magnetic order is undecided, since the lowest states are too close to rank with confidence. DFT often gives a metal weak moments that the real one lacks, so this one's may not be real."]}, "run_times": {"this_property": ["Our DFT code, r²SCAN single point with density of states (9 atoms, 324 k-points, 2,304-point k-mesh for the density of states, spin-polarised): 44 s on 16 vCPUs (Intel Xeon)."]}}